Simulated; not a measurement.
{"formula": "Na2BeSiS4", "space_group": "I-4", "property": "refractive index and optical absorption", "method": {"name": "r²SCAN by independent particles, moved to HSE06's gap, without excitons, local fields, phonons or spin–orbit coupling", "program": "dft", "known_error": "In our tests on 54 crystals with direct gaps over 1.2 eV, it missed the refractive index measured below the gap by 3% on average, while Abbe numbers were about a quarter too high, and absorption near the edge was often only half the measured."}, "notes": ["The remaining notes are on the crystal's structure and ground state.", "The gap in r²SCAN is typically 20 to 30% too narrow, by our tests."], "structure": {"cell": {"a": 6.157, "c": 8.455}, "sites": [["Na", "2a", 0, 0, 0], ["Na", "2c", 0, 0.5, 0.25], ["Be", "2b", 0, 0, 0.5], ["Si", "2d", 0, 0.5, 0.75], ["S", "8g", 0.1654, 0.254, 0.6192]], "relaxed_in": "r²SCAN", "starting_structure": "a calculated one from the Alexandria database"}, "values": {"refractive_index_at_long_wavelengths": 2.07, "electronic_permittivity": 4.27, "refractive_index_at_589_nm": 2.13, "refractive_index_at_589_nm_by_polarisation": {"across c": 2.14, "along c": 2.1}, "birefringence_at_long_wavelengths": 0.042, "birefringence_at_589_nm": 0.044, "abbe_number": 25, "onset_of_direct_absorption_at_1_per_μm_eV": 5.22, "onset_above_band_gap_eV": 0.36, "onset_of_direct_absorption_at_10_per_μm_eV": 5.45, "direct_absorption_at_589_nm_per_μm": 0, "efficiency_of_an_ideal_solar_cell_0.5_μm_thick_by_direct_absorption_percent": 0.0}, "ground_state": {"method": "r²SCAN", "program": "dft", "energy_above_hull_meV_per_atom": 28, "magnetic_order": "none"}, "notes_on_the_results": {"notes": ["Every transition is moved up by 0.58 eV, which makes the least direct gap 4.86 eV, as in HSE06. That is also its band gap.", "The transition across r²SCAN's least direct gap, at Γ, is forbidden or nearly so: its Kane energy 2|p|²/m is under 0.01 eV. The first transition at that point whose mean Kane energy is 1 eV or more lies 0.30 eV higher.", "Direct absorption that is under 1 per μm, but can still matter in a thick piece, begins at the least direct gap of 4.86 eV.", "Some polarisation reaches 1 per μm at 5.17 eV, and at 5.36 eV all of them do, a spread of 0.19 eV. By axis, it is first reached at 5.36 eV across c and 5.17 eV along c.", "Up to 12 eV, the mean ε₂, smoothed by 0.1 eV, has a peak of 9.7 at 6.5 eV.", "The onsets share the error of HSE06's gap. In our tests on crystals other than halides to which it gave 4 to 6 eV, HSE06 missed 14 measured band gaps by 0.4 eV on average, nearly always too narrow, and 28 edges of absorption by as much, either way."]}, "run_times": {"this_property": ["HSE06 single point with band energies (8 atoms, 3×3×3 k-mesh, bands at 7 k-points): 13 s on 16 vCPUs (Intel Xeon).", "r²SCAN single point with independent-particle optics (8 atoms, 5×5×5 k-mesh, 56 bands, k·p interpolation between the k-points): 31 s on 4 vCPUs (Intel Xeon).", "r²SCAN single point with independent-particle optics (8 atoms, 5×5×5 k-mesh, 1 k-point for the optics, 17 empty bands): 12 s on 4 vCPUs (Intel Xeon).", "Together these used 6.3 vCPU-minutes."]}}